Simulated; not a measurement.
{"formula": "PbO", "space_group": "Cmce", "property": "effective masses", "method": {"name": "r²SCAN+rVV10 without spin–orbit coupling or phonons, as the bare bands' conductivity masses, averaged over each edge's carriers at 300 K", "program": "The DFT code and BoltzTraP2 26.3.1", "known_error": "In our tests against HSE06 with spin–orbit coupling, r²SCAN's mean masses were 8% off for the electrons of 12 semiconductors and 13% off for the holes of nine, which were mostly too light."}, "notes": ["The layers lie in the ab plane.", "A carrier's mass is the harmonic mean over directions.", "The distance to the next band is the least at one k-point, among the states within 0.1 eV of the edge.", "Spin–orbit coupling on its heavy atoms can change the masses markedly.", "Coordinates of k are in the reciprocal axes of the conventional cell.", "The remaining notes are on the crystal's structure and ground state.", "The gap in r²SCAN+rVV10 is typically 20 to 30% too narrow, by our tests.", "With spin–orbit coupling a gap in r²SCAN+rVV10 is usually too narrow, so it needn't be nearer the real one than the gap without."], "caution": "The crystal's structure or ground state is in some doubt; see the notes after the results.", "structure": {"cell": {"a": 4.867, "b": 5.093, "c": 12.068}, "sites": [["Pb", "8f", 0, 0.2405, 0.1352], ["O", "8f", 0, 0.1819, 0.3175]], "relaxed_in": "r²SCAN+rVV10", "starting_structure": "a calculated one from the Open Quantum Materials Database"}, "values": {"electron_mass_mₑ": 0.31, "electron_masses_by_direction_mₑ": {"along a": 0.26, "along b": 0.27, "along c": 0.47}, "electron_mass_within_layers_mₑ": 0.27, "electron_density_of_states_mass_mₑ": 0.83, "effective_density_of_conduction_states_at_300_K_per_cm3": 1.9e+19, "conduction_bottom_at": "near k = (0.39, 0.4, 0.01)", "distance_to_the_next_conduction_band_eV": 0.89, "hole_mass_mₑ": 1.8, "hole_masses_by_direction_mₑ": {"along c": 1.2, "along a": 2.2, "along b": 2.4}, "hole_mass_within_layers_mₑ": 2.3, "hole_density_of_states_mass_mₑ": 1.8, "effective_density_of_valence_states_at_300_K_per_cm3": 6.3e+19, "valence_top_at": "Γ", "distance_to_the_next_valence_band_eV": 0.35}, "ground_state": {"method": "r²SCAN+rVV10", "program": "dft", "energy_above_hull_meV_per_atom": 35, "magnetic_order": "none"}, "notes_on_the_results": {"notes": ["The remaining notes are on the crystal's structure and ground state.", "The crystal lies 35 meV per atom above another structure of this formula, a measured one (COD 9012701) in space group P4/nmm."]}, "run_times": {"this_property": ["r²SCAN+rVV10 single point with band energies, 3 runs (8 atoms, 64 k-points): from 5 s (bands at 1 k-point) to 10 s (bands at 78 k-points) on 4 vCPUs (AMD EPYC), summing to 21 s.", "r²SCAN+rVV10 single point with band energies, 4 runs (8 atoms, 64 k-points): from 5 s (bands at 283 k-points) to 10 s (bands at 320 k-points) on 16 vCPUs (AMD EPYC), summing to 32 s.", "BoltzTraP2, band interpolation and Boltzmann transport (8 atoms, 4 bands, 583 irreducible k-points): 32 s on 4 vCPUs (AMD EPYC).", "Together these used 12 vCPU-minutes."]}}